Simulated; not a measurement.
{"fragment": "CO", "formula": "CO", "covered_by": "O*, 10 in the cell, or 9.8 a nm²", "face": "Ru(0001)", "about": "Part of a network of reactions for the thermal atomic layer deposition of Ru on itself. The slab was cut from the crystal at rev-vdW-DF2's lattice (a = 2.711, c = 4.276 Å), and is 6.4 Å thick, with its lowest 50% of atoms held. In rev-vdW-DF2's tests of this slab with Cl, CO and an adatom, a finer k-mesh than the energies' moved an energy of adsorption by up to 0.01 eV (0.5%), a wider cell (where the site was the same) by 0.01 eV (0.6%), and more held layers by 0.07 eV (3.3%), where the percentages are of those energies' mean size.", "method": "Plane-wave PAW DFT in our DFT code. rev-vdW-DF2 made the structures and vibrations, from starts that learned potentials proposed, and r²SCAN+rVV10, optB88-vdW and RPBE are single points on those structures. optB88-vdW is close kin to rev-vdW-DF2, so their agreement shows little. RPBE has no dispersion, so it binds large fragments too weakly, to the slab and to each other. A star marks what is adsorbed. Energies are electronic, with no zero-point energy unless they say so. PET-MAD ran with D3 dispersion. The slab is Ru64, with its lowest 32 atoms held, in a cell of 1.02 nm² by 22.5 Å, with a dipole correction. Its k-mesh is 2×2 shifted for structures and 3×3 shifted for energies, which are extrapolated from a Gaussian smearing of 0.2 eV. Each energy had a search for lower electronic states. rev-vdW-DF2's also tested for a magnet, and the other methods have spin only where it found one. In a bond or a structure the slab's atoms are marked (s) and the layer's (l), and z is from the slab's highest atom under the layer alone. Atoms count as bonded within 1.22 times the sum of their covalent radii plus 0.1 Å, and hollows of different stacking aren't told apart. Wavenumbers are with the slab held still, so by the reduced mass the stretch of a bond to one of its atoms is too low, by up to about half where that atom is much the lighter. The layer is held still too, so the stretch of a heavy atom's bond to one of its light atoms can be several times too low. The layer's copies are spectators, and whatever the equation names is added to them. Every structure has that same count, which stay whole on the slab but are arranged anew, and its energy is taken against the layer alone, as its own search arranged it, which needn't be the lowest way. What is added can squeeze the spectators into the rest of a small cell, which can cost more than on a wide face at this coverage. Only a metal atom that is added, bare or in a complex, may bond to spectators, and not if one of its ligands is their like. Any other bond to one counts as another species, and so as another step. Whether such a layer would form, or last at a process's temperature, isn't tested here.", "the_layer_alone_in_rev-vdW-DF2": {"copies_by_their_bonds": {"O to 3 Ru": 10}}, "known_errors": ["Against 9 binding energies of H, O and small molecules on Ru, Rh and Ir, derived from measurements, the mean absolute error was 0.33 eV (29% of the mean size) in rev-vdW-DF2, 0.49 (43%) in r²SCAN+rVV10, 0.33 (29%) in optB88-vdW and 0.29 (25%) in RPBE. In rev-vdW-DF2, all of them were too strong. RPBE's error is mostly that of NH₃ and two alkanes, which it binds too weakly or not at all. In rev-vdW-DF2, 7 differences between them of over 0.2 eV (0.61 on average) were 25% off, and 100% had the right sign. So rev-vdW-DF2 missed our pass mark (0.2 eV and 25%, with differences under 50% off and 85% right in sign). Trends between faces are barely tested. No measured case had a halogen, a precursor or a large ligand, or was on Mo or a compound.", "That check is of clean faces. Among spectators only two values were checked, water's binding among O on Ru and CO's barrier to burning among O on Rh (with 0.44 of a layer, against the measured 0.5), and the mean absolute error was 0.18 eV (20% of the mean size) in rev-vdW-DF2, 0.33 (37%) in r²SCAN+rVV10, 0.18 (21%) in optB88-vdW and 0.27 (30%) in RPBE. These are too few for a pass.", "A lower arrangement may exist. A fragment that is no step's reactant has seldom had such a start.", "Of 161 random states and tops on covered faces, a search twice as long from another seed found one lower by over 0.1 eV for 29 (18%), by 1.12 eV at most, and only a higher one for 25. It found one for 1 of the 2 that had none.", "In 14 random cases with no spin in the narrower cells, VASP's r²SCAN+rVV10 gave the saddles' heights over their two ends within 0.008 eV of this program's on average (1.0% of their mean size), and 0.04 eV at worst."], "search": "The learned potential PET-MAD relaxed 56 starts, and then 32 changes to the lowest. Another learned potential relaxed the lowest again. DFT relaxed 4 of the proposed structures.", "reaction": "CO(g) → CO*", "its_energy_eV": {"covered": {"rev-vdW-DF2": -1.76, "r²SCAN+rVV10": -1.96, "optB88-vdW": -1.7, "RPBE": -1.21, "range": "0.75 eV, 45% of their mean size (0.26 eV without RPBE)", "signs": "agree"}, "clean": {"rev-vdW-DF2": -2.03, "r²SCAN+rVV10": -2.22, "optB88-vdW": -1.99, "RPBE": -1.65}}, "rise_from_the_clean_face_eV": {"rev-vdW-DF2": 0.27, "r²SCAN+rVV10": 0.25, "optB88-vdW": 0.28, "RPBE": 0.44, "range": "0.19 eV, 61% of their mean size (0.03 eV without RPBE)", "signs": "agree"}, "in_rev-vdW-DF2": {"bonded": "C to 1 Ru", "bonded_on_the_clean_face": "C to 1 Ru", "bonds_to_the_slab_Å": {"C1–Ru(s)": [1.92]}, "own_bonds_Å": {"C1–O2": 1.15}, "bader_charge_e": -0.1, "bader_charges_e": {"C1": 0.95, "O2": -1.06}, "work_function_eV": {"the_layer_alone": 6.38, "with_it": 6.39}, "wavenumbers_cm-1": "60 66 395 404 415 2013", "to_the_nearest_spectators_Å": ["C1–O(l) 3.12", "C1–O(l) 3.14", "C1–O(l) 3.17"], "structure_Å": "C1 0.00 0.00 1.83; O2 -0.02 0.01 2.98; Ru(s) 0.03 0.00 -0.08; O(l) -2.60 -1.57 1.15; O(l) 2.65 -1.53 1.14; O(l) 0.14 3.09 1.16"}, "run_times": ["a search for a fragment's layers with the learned potential PET-MAD (82 atoms): 707 s on 16 vCPUs (AMD EPYC).", "anneals by molecular dynamics, and relaxations with a learned potential, and not DFT (74 atoms): 107 s on one shared H100.", "relaxations with a learned potential, and not DFT, 2 runs (74 to 76 atoms): 1 to 2 s each on one shared H100.", "rev-vdW-DF2 relaxation of a slab in our DFT code, 8 runs (74 to 76 atoms): 36 to 69 s each on 16 vCPUs (AMD EPYC).", "rev-vdW-DF2 single point on a slab in our DFT code, with a search for lower electronic states, 3 runs (74 to 76 atoms): 18 to 221 s each on 16 vCPUs (AMD EPYC).", "a search for a fragment's poses with the learned potential PET-MAD (66 atoms): 100 s on 16 vCPUs (AMD EPYC).", "a search for a fragment's poses among spectators with the learned potential PET-MAD (76 atoms): 98 s on 16 vCPUs (AMD EPYC).", "r²SCAN+rVV10 single point on a slab in our DFT code, with a search for lower electronic states, 2 runs (74 to 76 atoms): 125 to 128 s each on 16 vCPUs (AMD EPYC).", "optB88-vdW single point on a slab in our DFT code, with a search for lower electronic states, 2 runs (74 to 76 atoms): 40 to 42 s each on 16 vCPUs (AMD EPYC).", "RPBE single point on a slab in our DFT code, with a search for lower electronic states, 2 runs (74 to 76 atoms): 33 to 34 s each on 16 vCPUs (AMD EPYC).", "rev-vdW-DF2 force constants of an adsorbate by finite differences in our DFT code (76 atoms): 168 s on 16 vCPUs (AMD EPYC)."]}